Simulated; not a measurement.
{"formula": "ScCoPtAl", "space_group": "F-43m", "property": "magnetic ground state among collinear orders", "method": {"name": "r²SCAN", "program": "dft", "known_error": "On metals of V to Ni other than oxides and halides in our tests, it told rightly whether a magnet has a net moment or is an antiferromagnet in 82 of 96, made strong magnets' net moments 14% too large on average, and gave moments to 13 of 22 that have no magnetic order. Its competing phases and elements may have used any of our builds. Put on one zero, their energies agreed within 0.13 meV per atom in nine of ten, but about one magnetic run in fifty ended in another state."}, "notes": ["The moments are spins alone, and a site's is that within a sphere whose radius is about 0.4 of its atom's shortest bond.", "The values with spin–orbit coupling rest on a further run, with no atom moved and the spins started along c. All the others leave it out.", "r²SCAN puts the magnetic metals Cr, Fe and Co too low in energy beside many of their compounds, so one that has been made can seem unstable, most of all where that element is among its competing phases.", "Plain r²SCAN's moments in the antiferromagnetic metals that we tested were about right where the measured ones are large, but 1 to 2 μB too high where those are about 2 μB or less. Plain r²SCAN also gives moments, small or large, to many metals that have no magnetic order."], "caution": "Some of these results are doubtful; see the notes after them.", "values": {"magnetic_order": "antiferromagnetic", "kind_of_order_is_decided_in_this_method": true, "net_moment_μB_per_formula_unit": 0.0, "site_moments_μB": {"Co": [1.53, -1.53], "Pt": [0.05, -0.05]}, "with_spin_orbit": {"sizes_of_spin_moments_μB": {"Co": 1.53}}, "without_it_on_the_same_k_points": {"sizes_of_spin_moments_μB": {"Co": 1.53}}, "list_of_orders": [{"order": "the ground state's order (spins opposed in 2/3 of the Co–Co pairs at 4.38 Å and none at 6.20 Å)", "energy_meV_per_magnetic_atom": -20}, {"order": "parallel spins", "energy_meV_per_magnetic_atom": 0}, {"order": "spins opposed in 2/3 of the Co–Co pairs at 4.38 Å and 1/3 at 6.20 Å", "energy_meV_per_magnetic_atom": 61}, {"order": "spins opposed in half of the Co–Co pairs at 4.38 Å and all at 6.20 Å", "energy_meV_per_magnetic_atom": 220}]}, "structure": {"cell": {"a": 6.199}, "sites": [["Sc", "4a", 0, 0, 0], ["Co", "4c", 0.25, 0.25, 0.25], ["Pt", "4d", 0.75, 0.75, 0.75], ["Al", "4b", 0.5, 0.5, 0.5]], "relaxed_in": "r²SCAN", "starting_structure": "a calculated one from the Open Quantum Materials Database"}, "ground_state": {"method": "r²SCAN", "program": "dft", "energy_above_hull_meV_per_atom": 27}, "notes_on_the_results": {"notes": ["By their coarse meshes of k-points, the list's energies can be several meV off.", "Spins are opposed in 2/3 of the Co–Co pairs at 4.38 Å and in none at 6.20 Å. The spins form alternating (100) layers, 3.1 Å apart.", "This is the lowest state found from five collinear starts. The list's distances and energies, per Co, are from rougher runs with fewer k-points, on the structure relaxed from parallel spins. With the two compared states relaxed and with the full k-points, this state lies 23 meV per Co below parallel spins. The list leaves out the state without moments, which lies at +490."]}}